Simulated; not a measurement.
{"formula": "CaRhF5", "space_group": "C2/c", "property": "phonon spectrum", "method": {"name": "harmonic phonons by finite displacements in r²SCAN", "program": "Our DFT code for the forces and phonopy 4.13 for the interpolation, with our own scripts for the force constants and sums", "known_error": "In our tests of r²SCAN, 11 of 136 crystals with a measured structure had an imaginary mode, and in 7 crystals whose lowest mode was at 20i to 73i cm⁻¹, VASP's lay within 9 cm⁻¹ of it."}, "notes": ["The force constants are from frozen waves at 6 distinct wavevectors, on a superlattice that is at least 11 Å across.", "The LO–TO splitting is from Born charges and ε∞ found by perturbation theory in our DFT code with r²SCAN.", "The optical frequencies at Γ are without the shift of the longitudinal modes.", "The zone's boundary is listed only where a wave doubles the cell.", "The dispersion's lines are in the reciprocal axes of the conventional cell, and run from Γ up to the wave that doubles the primitive cell. A point with * is interpolated, which is least sure for the lowest branches, and can make a real mode imaginary. At ζ = 0 the longitudinal modes have their shift for that direction.", "A negative frequency is an imaginary one.", "Wavevectors q are in the reciprocal axes of the conventional cell.", "The remaining notes are on the crystal's structure and ground state.", "In our tests on compounds of Rh, Ir, Pd, Pt or Au with oxygen or a halogen, the gap in r²SCAN was typically 30 to 50% narrower than HSE06's, which may itself be too wide."], "caution": "Some of these results are doubtful; see the notes after them.", "structure": {"cell": {"a": 9.096, "b": 6.588, "c": 7.59, "beta": 114.59}, "sites": [["Ca", "4e", 0, 0.459, 0.25], ["Rh", "4a", 0, 0, 0], ["F", "4e", 0, 0.0925, 0.25], ["F", "8f", 0.0124, 0.2981, 0.9713], ["F", "8f", 0.2356, 0.0254, 0.6226]], "relaxed_in": "r²SCAN", "starting_structure": "a calculated one from the Alexandria database"}, "values": {"has_imaginary_modes": true, "most_imaginary_frequency_cm-1": -47, "most_imaginary_at": "q = (1/2, 1/2, 0)", "highest_frequency_cm-1": 670, "optical_frequencies_at_gamma_cm-1": [-33, 36, 65, 116, 119, 144, 148, 174, 174, 176, 193, 194, 200, 210, 222, 227, 230, 233, 239, 247, 248, 254, 270, 277, 300, 308, 317, 343, 440, 492, 502, 527, 532, 551, 562, 581, 584, 600, 604], "highest_longitudinal_frequency_at_gamma_cm-1": 670, "frequencies_at_zone_boundary_cm-1": {"q = (1/2, 1/2, 0)": [-47, 63, 76, 90, 90, 102, 108, 115, 117, 129, 150, 163, 184, 188, 197, 203, 212, 214, 218, 221, 233, 248, 262, 264, 267, 278, 284, 303, 310, 316, 352, 436, 505, 522, 528, 535, 554, 562, 586, 601, 613, 624], "q = (1, 0, 0)": [-30, 44, 52, 70, 83, 95, 109, 117, 145, 148, 169, 175, 176, 178, 189, 197, 197, 207, 221, 230, 230, 231, 238, 250, 267, 271, 278, 309, 318, 338, 345, 440, 493, 506, 527, 549, 561, 562, 581, 583, 603, 614], "q = (1/2, 1/2, 1/2)": [51, 69, 71, 88, 88, 99, 115, 119, 126, 136, 171, 174, 178, 187, 192, 197, 202, 207, 224, 227, 240, 244, 254, 257, 267, 272, 288, 298, 303, 305, 392, 393, 507, 510, 534, 536, 570, 570, 586, 600, 606, 614], "q = (0, 0, 1/2)": [52, 52, 70, 70, 71, 71, 109, 109, 129, 129, 183, 183, 190, 190, 202, 202, 207, 207, 219, 219, 238, 238, 253, 253, 263, 263, 283, 283, 314, 314, 403, 403, 497, 497, 528, 528, 568, 568, 594, 594, 610, 610], "q = (1, 0, 1/2)": [60, 60, 82, 82, 85, 85, 137, 137, 140, 140, 175, 175, 182, 182, 184, 184, 196, 196, 212, 212, 225, 225, 250, 250, 265, 265, 308, 308, 311, 311, 396, 396, 498, 498, 533, 533, 569, 569, 584, 584, 615, 615]}, "dispersion_cm-1": {"(ζ, 0, 0)": {"ζ = 0": [-33, 0, 0, 0, 36, 65, 116, 119, 144, 148, 173, 174, 176, 193, 195, 200, 210, 223, 228, 230, 233, 239, 248, 254, 258, 270, 277, 308, 316, 320, 343, 440, 493, 502, 527, 532, 562, 581, 584, 600, 604, 670], "ζ = 1/2*": [-38, 31, 32, 70, 74, 96, 112, 114, 119, 150, 166, 176, 182, 185, 185, 200, 204, 223, 225, 226, 233, 234, 244, 258, 265, 277, 282, 308, 313, 317, 344, 441, 492, 504, 527, 534, 561, 561, 589, 590, 606, 652], "ζ = 1": [-30, 44, 52, 70, 83, 95, 109, 117, 145, 148, 169, 175, 176, 178, 189, 197, 197, 207, 221, 230, 230, 231, 238, 250, 267, 271, 278, 309, 318, 338, 345, 440, 493, 506, 527, 549, 561, 562, 581, 583, 603, 614]}, "(0, ζ, 0)": {"ζ = 0": [-33, 0, 0, 0, 36, 65, 116, 119, 145, 148, 174, 174, 176, 193, 194, 210, 214, 222, 227, 230, 233, 239, 247, 254, 270, 274, 294, 300, 308, 317, 343, 440, 492, 527, 532, 551, 562, 572, 581, 600, 604, 606], "ζ = 1/4*": [-35, 39, 43, 50, 67, 78, 117, 119, 131, 143, 154, 177, 185, 194, 194, 206, 215, 223, 225, 227, 233, 244, 253, 256, 261, 276, 278, 307, 311, 316, 348, 438, 500, 527, 531, 555, 562, 568, 579, 598, 602, 612], "ζ = 1/2*": [-33, 66, 72, 73, 76, 102, 113, 117, 121, 138, 150, 178, 180, 189, 200, 201, 211, 213, 218, 229, 234, 237, 254, 261, 261, 265, 278, 310, 314, 328, 351, 436, 505, 519, 528, 561, 563, 568, 576, 587, 601, 618], "ζ = 1": [-30, 44, 52, 70, 83, 95, 109, 117, 145, 148, 169, 175, 176, 178, 189, 197, 197, 207, 221, 230, 230, 231, 238, 250, 267, 271, 278, 309, 318, 338, 345, 440, 493, 506, 527, 549, 561, 562, 581, 583, 603, 614]}, "(0, 0, ζ)": {"ζ = 0": [-33, 0, 0, 0, 36, 65, 116, 119, 144, 168, 173, 174, 176, 193, 194, 200, 210, 222, 227, 230, 233, 239, 248, 250, 254, 270, 277, 301, 308, 343, 343, 440, 493, 502, 527, 532, 554, 581, 584, 600, 604, 618], "ζ = 1/4*": [30, 38, 43, 44, 61, 73, 103, 114, 131, 159, 174, 181, 182, 194, 195, 197, 210, 216, 228, 231, 231, 241, 242, 253, 258, 269, 277, 296, 308, 325, 370, 430, 494, 500, 527, 530, 558, 576, 588, 599, 605, 615], "ζ = 1/2": [52, 52, 70, 70, 71, 71, 109, 109, 129, 129, 183, 183, 190, 190, 202, 202, 207, 207, 219, 219, 238, 238, 253, 253, 263, 263, 283, 283, 314, 314, 403, 403, 497, 497, 528, 528, 568, 568, 594, 594, 610, 610]}}, "density_of_states": {"bin_width_cm-1": 40, "percent_of_modes": [1, 7, 10, 6, 13, 13, 12, 8, 2, 2, 2, 0, 5, 6, 8, 5, 0], "percent_imaginary": 1.0}, "mean_frequency_cm-1": null, "zero_point_energy_meV_per_atom": null, "vibrational_entropy_J_per_K_mol_atoms": null, "isochoric_heat_capacity_J_per_K_mol_atoms": null}, "ground_state": {"method": "r²SCAN", "program": "our DFT code", "energy_above_hull_meV_per_atom": 33, "magnetic_order": "none"}, "notes_on_the_results": {"notes": ["There are imaginary modes at 3 of the 6 wavevectors that were calculated. The lowest calculated mode is 47i cm⁻¹ at q = (1/2, 1/2, 0). It has 100% of its kinetic energy on F. F moves furthest. So the crystal would distort at 0 K, unless zero-point motion prevents it. Heat can make such a structure stable, which harmonic phonons can't show.", "The sums over the modes don't count as values, since they need every mode to be real. With every imaginary mode, which is 1.0% of all, taken as a real one of the same size, the sums over the zone give a mean frequency of 286 cm⁻¹, a zero-point energy of 53.2 meV per atom, and at 298 K an entropy of 24.9 and a heat capacity of 20.7 J/(K·mol of atoms). The lowest gap in the spectrum runs from 441 to 492 cm⁻¹."]}, "run_times": {"this_property": ["Our DFT code, r²SCAN single point (14 atoms, 128 k-points): 19 s on 4 vCPUs (AMD EPYC).", "Our DFT code, r²SCAN single point, 107 runs: from 9 s (14 atoms, 128 k-points) to 25 s (28 atoms, 64 k-points) on 16 vCPUs, summing to 32 min.", "Our DFT code, r²SCAN DFPT permittivity and Born charges with their ground state (14 atoms, 128 k-points, further k-points of its own for the field's response): 54 s on 16 vCPUs (AMD EPYC).", "phonopy, phonon spectrum and thermal properties from given force constants (14 atoms): 4 s on 4 vCPUs (AMD EPYC).", "phonopy, phonon density of states from given force constants (14 atoms): 3 s on 4 vCPUs (AMD EPYC).", "phonopy, phonon dispersion from given force constants (14 atoms): 2 s on 4 vCPUs (AMD EPYC).", "Together these used 8.9 vCPU-hours."]}}